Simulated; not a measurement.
{"formula": "BaWO4", "space_group": "I4_1/a", "property": "relaxed structure and ground state", "method": {"name": "PBE+U (U = 6.2 eV on W)", "program": "dft", "in_general": "The crystal is relaxed with density functional theory in a plane-wave PAW code, using PBE+U, with spin. That is PBE, a GGA functional, with Dudarev's U of 2.4 eV on V, 2.8 eV on Cr, 3.9 eV on Mn, 3.5 eV on Fe, 3.32 eV on Co, 6.2 eV on Ni, 4.38 eV on Mo and 6.2 eV on W. DFT starts from a learned potential's guess (PET-MAD or PET-OMat) where that lies near the starting structure, and from the starting structure too where the guess goes far. A few collinear magnetic orders are tried wherever a moment survives, and the relaxation keeps the starting symmetry unless such an order, or an order of the orbitals, lowers it. All this is at 0 K, for perfectly ordered crystals, without zero-point energy, spin–orbit coupling or long-range dispersion forces. Each U acts on the metal's d orbitals, made orthogonal to its neighbours' orbitals. The values are those that Wang et al. use (2021, Sci. Rep. 11, 15496), but we refitted V's, Cr's and Fe's to measured enthalpies, since theirs act on other orbitals and are too strong on these. With a U the d electrons can settle in several states, so the DFT code searches for the lowest within the cell. Where its orbitals have less symmetry than the crystal, the atoms are free to follow.", "caveats": ["The reference energies of O₂, F₂, Cl₂ and each metal with a U, and most values of U, were fitted to measured formation enthalpies, which may have included this crystal's."]}, "values": {"volume_Å3_per_atom": 17.36, "density_g_per_cm3": 6.14, "formation_energy_eV_per_atom": -2.784, "band_gap_eV": 4.78, "least_direct_gap_eV": 4.82, "magnetic_order": "none"}, "structure": {"origin_choice": 2, "cell": {"a": 5.703, "c": 12.81}, "sites": [["Ba", "4a", 0, 0.25, 0.125], ["W", "4b", 0, 0.25, 0.625], ["O", "16f", 0.1245, 0.0192, 0.7031]], "relaxed_in": "PBE+U (U = 6.2 eV on W)", "starting_structure": "a calculated one from the Materials Project", "before_relaxation": {"space_group": "I4_1/a", "origin_choice": 2, "cell": {"a": 5.667, "c": 12.739}, "sites": [["Ba", "4a", 0, 0.25, 0.125], ["W", "4b", 0, 0.25, 0.625], ["O", "16f", 0.1255, 0.0193, 0.7036]]}}, "notes_on_the_results": {"notes": ["Relaxed BaWO₄: space group I4_1/a, 12 atoms in the primitive cell, 17.36 Å³ per atom, 6.14 g/cm³", "Neighbours: Ba has 8 O (4 at 2.78 and 4 at 2.82 Å) [BaO₈ triangular dodecahedron]. W has 4 O at 1.80 Å [WO₄ tetrahedron]. O has 1 W at 1.80 Å and 2 Ba at 2.78 and 2.82 Å.", "Formation energy: −2.784 eV per atom, from bcc Ba (space group Im-3m), W's fitted energy and O₂'s fitted energy.", "Magnetism: no moments survive from a start with parallel spins.", "Occupations of the d shells' natural orbitals, out of 1 for each spin, with U = 6.2 eV on W: W, 0.38, 0.37 × 3, 0.36 in both spins.", "Band gap (PBE+U): 4.78 eV, indirect, from Γ to the zone-boundary point k = (0, 0, 1). The least direct gap is 4.82 eV, at Γ. Here k is in the reciprocal axes of the conventional cell."]}, "run_times": {"this_calculation": ["PBE+U single point, 2 runs (12 atoms): 16 s (200 k-points) and 19 s (4×4×4 k-mesh, spin-polarised) on 4 vCPUs (Intel Xeon).", "PBE+U relaxation (12 atoms, 4×4×4 k-mesh, 6 steps): 63 s on 4 vCPUs (Intel Xeon).", "PBE+U single point with band energies, 2 runs (12 atoms, 200 k-points): 25 s (bands at 6 k-points) and 36 s (bands at 44 k-points) on 4 vCPUs (Intel Xeon).", "Together these used 11 vCPU-minutes."]}}